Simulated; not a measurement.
{"formula": "C15H9BrCl2O", "space_group": "P-1", "property": "band gap under pressure", "method": {"name": "r²SCAN+rVV10, from cells of slightly less and more volume with the shape and atoms relaxed, at 0 K", "program": "dft", "known_error": "In our tests of r²SCAN on nine mostly stiff crystals without moments, the gap's dE/d ln V was on average 1.0 eV from the measured one and its dE/dP 7 meV per GPa, though a soft crystal's error per GPa can be many times that."}, "notes": ["Its molecules, chains or layers are only weakly bound to one another, so the modulus, and any slope per GPa, is rough.", "The remaining notes are on the crystal's structure and ground state.", "In a crystal of molecules, the gap in r²SCAN+rVV10 was typically 35 to 45% narrower than by G₀W₀ in our tests."], "structure": {"cell": {"a": 5.835, "b": 7.466, "c": 14.687, "alpha": 82.67, "beta": 88.97, "gamma": 88.17}, "sites": [["C", "2i", 0.0131, 0.2953, 0.46], ["C", "2i", 0.0427, 0.4863, 0.2112], ["C", "2i", 0.0597, 0.6098, 0.6307], ["C", "2i", 0.0992, 0.3977, 0.2968], ["C", "2i", 0.1134, 0.8387, 0.3883], ["C", "2i", 0.1668, 0.7769, 0.4758], ["C", "2i", 0.1719, 0.4258, 0.802], ["C", "2i", 0.1921, 0.9415, 0.2259], ["C", "2i", 0.276, 0.5257, 0.6448], ["C", "2i", 0.265, 0.9221, 0.3174], ["C", "2i", 0.33, 0.4317, 0.7297], ["C", "2i", 0.3292, 0.0186, 0.1546], ["C", "2i", 0.3824, 0.9327, 0.735], ["C", "2i", 0.4586, 0.919, 0.825], ["C", "2i", 0.4807, 0.9866, 0.3357], ["H", "2i", 0.0626, 0.1778, 0.6318], ["H", "2i", 0.0254, 0.8938, 0.2106], ["H", "2i", 0.2663, 0.3317, 0.3077], ["H", "2i", 0.2183, 0.8794, 0.7207], ["H", "2i", 0.2714, 0.0304, 0.0844], ["H", "2i", 0.341, 0.7788, 0.5002], ["H", "2i", 0.4017, 0.529, 0.5894], ["H", "2i", 0.4943, 0.3619, 0.741], ["H", "2i", 0.4586, 0.0254, 0.5944], ["O", "2i", 0.2186, 0.2776, 0.4781], ["Br", "2i", 0.2723, 0.8095, 0.9219], ["Cl", "2i", 0.2393, 0.3084, 0.9068], ["Cl", "2i", 0.2368, 0.4893, 0.1217]], "relaxed_in": "r²SCAN+rVV10", "starting_structure": "a measured one from the Crystallography Open Database"}, "values": {"gap_slope_with_pressure_meV_per_GPa": -133, "gap_slope_with_log_volume_eV": 1.69, "least_direct_gap_slope_with_log_volume_eV": 1.66, "hydrostatic_bulk_modulus_GPa": 12.7}, "ground_state": {"method": "r²SCAN+rVV10", "program": "dft", "energy_above_hull_meV_per_atom": 230, "band_gap_eV": 2.22, "magnetic_order": "none"}, "notes_on_the_results": {"notes": ["With 2% less and more volume (steps of 0.02 in ln V), and the shape and atoms relaxed, the pressure changes by +0.28 and −0.23 GPa, which is a bulk modulus of 12.7 GPa. Each 1% of volume changes a by 0.31%, b by 0.46% and c by 0.27%, and the angles too.", "The r²SCAN+rVV10 gap changes by −35 meV when squeezed and by +32 meV when stretched, so dE/d ln V is 1.69 eV and dE/dP is −132.9 meV per GPa.", "The least direct gap changes by −35 meV when squeezed and by +32 meV when stretched, so its dE/d ln V is 1.66 eV and its dE/dP is −130.8 meV per GPa.", "The remaining notes are on the crystal's structure and ground state.", "Its volume ends 6% smaller than in the measured structure from which it began. The calculation leaves out thermal and zero-point expansion."]}, "run_times": {"this_property": ["r²SCAN+rVV10 relaxation in a fixed cell, 11 runs (56 atoms, 70 k-points): from 38 s (6 steps) to 3.8 min (9 steps) on 16 vCPUs, summing to 22 min.", "r²SCAN+rVV10 single point with band energies, 3 runs (56 atoms, 18 k-points, bands at 36 k-points): 18 to 30 s each on 16 vCPUs (Intel Xeon), summing to 66 s.", "Together these used 6.0 vCPU-hours."]}}